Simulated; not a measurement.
{"formula": "YCuMgSe3", "space_group": "Cmcm", "property": "effective masses", "method": {"name": "r²SCAN without spin–orbit coupling or phonons, as the bare bands' conductivity masses, averaged over each edge's carriers at 300 K", "program": "The DFT code and BoltzTraP2 26.3.1", "known_error": "In our tests against HSE06 with spin–orbit coupling, r²SCAN's mean masses were 8% off for the electrons of 12 semiconductors and 13% off for the holes of nine, which were mostly too light."}, "notes": ["A carrier's mass is the harmonic mean over directions.", "The distance to the next band is the least at one k-point, among the states within 0.1 eV of the edge.", "Coordinates of k are in the reciprocal axes of the conventional cell.", "The remaining notes are on the crystal's structure and ground state.", "r²SCAN puts Cu's and Ag's filled d levels too high, so such a compound's gap is typically 0.6 to 1.1 eV too narrow, and can close."], "values": {"electron_mass_mₑ": 0.82, "electron_masses_by_direction_mₑ": {"along a": 0.37, "along c": 2.0, "along b": 2.5}, "electron_density_of_states_mass_mₑ": 1.4, "effective_density_of_conduction_states_at_300_K_per_cm3": 4.4e+19, "conduction_bottom_at": "near k = (0, 0.83, 0)", "distance_to_the_next_conduction_band_eV": 0.0, "hole_mass_mₑ": 0.74, "hole_masses_by_direction_mₑ": {"along c": 0.4, "along a": 0.99, "along b": 1.8}, "hole_density_of_states_mass_mₑ": 1.0, "effective_density_of_valence_states_at_300_K_per_cm3": 2.7e+19, "valence_top_at": "Γ", "distance_to_the_next_valence_band_eV": 0.07}, "structure": {"cell": {"a": 3.85, "b": 12.762, "c": 10.687}, "sites": [["Y", "4a", 0, 0, 0], ["Cu", "4c", 0, 0.4804, 0.25], ["Mg", "4c", 0, 0.7684, 0.25], ["Se", "4c", 0, 0.1018, 0.25], ["Se", "8f", 0, 0.3532, 0.082]], "relaxed_in": "r²SCAN", "starting_structure": "a calculated one from the Open Quantum Materials Database"}, "ground_state": {"method": "r²SCAN", "program": "dft", "energy_above_hull_meV_per_atom": 104, "magnetic_order": "none"}, "run_times": {"this_property": ["r²SCAN single point with band energies, 2 runs (12 atoms, 48 k-points): 8 s (bands at 1 k-point) and 20 s (bands at 50 k-points) on 4 vCPUs (Intel Xeon).", "r²SCAN single point with band energies, 5 runs (12 atoms, 48 k-points): from 20 s (bands at 252 k-points) to 39 s (bands at 320 k-points) on 16 vCPUs (Intel Xeon), summing to 2.1 min.", "BoltzTraP2, band interpolation and Boltzmann transport (12 atoms, 6 bands, 544 irreducible k-points): 16 s on 4 vCPUs (Intel Xeon).", "Together these used 37 vCPU-minutes."]}}